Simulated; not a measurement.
{"formula": "Sr8Ga2Al", "space_group": "C2/m", "property": "Bader charges", "method": {"name": "r²SCAN, with Bader's analysis of the density", "program": "our DFT code", "known_error": "In our tests on over 100 crystals, our DFT code's and VASP's mean charges of an element differed by 0.01 e in the median, and by about 0.3 e at most, in perchlorates, where our DFT code's match a calculation with all the electrons."}, "notes": ["Sites are numbered by element in the order of the structure's list, and are given only where an element's atoms differ by 0.05 e or more.", "A Bader charge is not an oxidation state: in a salt it's usually smaller, and in an alloy it also counts how the atoms share the space.", "Our own script averages the atoms' charges, and gives any maximum of the density on a bond between two like atoms of a non-metal or metalloid to those atoms.", "Electrons between the atoms, as in an electride, count as an atom's unless the density has a maximum there."], "caution": "The crystal's structure or ground state is in some doubt; see the notes after the results.", "values": {"mean_charges_e": {"Sr": 1.08, "Ga": -2.84, "Al": -2.97}, "charges_of_unlike_sites_e": {"Sr1": 0.99, "Sr2": 1.15, "Sr3": 1.07, "Sr4": 1.12}, "mean_basin_volumes_Å3": {"Sr": 27.8, "Ga": 65.1, "Al": 75.0}}, "structure": {"cell": {"a": 20.053, "b": 5.68, "c": 7.958, "beta": 109.35}, "sites": [["Sr", "4i", 0.0976, 0, 0.4516], ["Sr", "4i", 0.1709, 0, 0.9637], ["Sr", "4i", 0.2987, 0, 0.6868], ["Sr", "4i", 0.4671, 0, 0.2079], ["Ga", "4i", 0.3175, 0, 0.3005], ["Al", "2a", 0, 0, 0]], "relaxed_in": "r²SCAN", "starting_structure": "a calculated one from the Alexandria database"}, "ground_state": {"method": "r²SCAN", "program": "our DFT code", "energy_above_hull_meV_per_atom": 22, "magnetic_order": "ferromagnetic", "kind_of_order_is_decided_in_this_method": false}, "notes_on_the_results": {"notes": ["The remaining notes are on the crystal's structure and ground state.", "The magnetic order is undecided, since the lowest states are too close to rank with confidence. DFT often gives a metal weak moments that the real one lacks, so this one's may not be real."]}, "run_times": {"this_property": ["Our DFT code, r²SCAN single point with Bader charges, 2 runs (11 atoms, 240 k-points, spin-polarised): 84 s to 1.9 min each on 16 vCPUs (AMD EPYC)."]}}